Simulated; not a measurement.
{"formula": "C8H20N2O10", "space_group": "P2_1/c", "property": "Bader charges", "method": {"name": "r²SCAN+rVV10, with Bader's analysis of the density", "program": "our DFT code", "known_error": "In our tests on over 100 crystals, our DFT code's and VASP's mean charges of an element differed by 0.01 e in the median, and by about 0.3 e at most, in perchlorates, where our DFT code's match a calculation with all the electrons."}, "notes": ["Sites are numbered by element in the order of the structure's list, and are given only where an element's atoms differ by 0.05 e or more.", "A Bader charge is not an oxidation state: in a salt it's usually smaller, and in an alloy it also counts how the atoms share the space.", "Our own script averages the atoms' charges, and gives any maximum of the density on a bond between two like atoms of a non-metal or metalloid to those atoms.", "The remaining notes are on the crystal's structure and ground state.", "In a crystal of molecules, the gap in r²SCAN+rVV10 was typically 35 to 45% narrower than by G₀W₀ in our tests."], "structure": {"cell": {"a": 4.843, "b": 11.035, "c": 12.811, "beta": 106.8}, "sites": [["C", "4e", 0.0166, 0.152, 0.3956], ["C", "4e", 0.0951, 0.5268, 0.4663], ["C", "4e", 0.3956, 0.1719, 0.729], ["C", "4e", 0.4674, 0.7117, 0.8568], ["H", "4e", 0.0194, 0.1277, 0.3132], ["H", "4e", 0.0522, 0.2496, 0.4073], ["H", "4e", 0.1902, 0.102, 0.4531], ["H", "4e", 0.162, 0.182, 0.6974], ["H", "4e", 0.2649, 0.6347, 0.0197], ["H", "4e", 0.3426, 0.017, 0.8094], ["H", "4e", 0.318, 0.5352, 0.6975], ["H", "4e", 0.4238, 0.6479, 0.4492], ["H", "4e", 0.4169, 0.5108, 0.1913], ["H", "4e", 0.4733, 0.2295, 0.801], ["O", "4e", 0.051, 0.0076, 0.87], ["O", "4e", 0.2588, 0.6183, 0.0941], ["O", "4e", 0.2843, 0.6022, 0.5159], ["O", "4e", 0.3033, 0.6444, 0.8875], ["O", "4e", 0.4585, 0.1798, 0.1079], ["N", "4e", 0.4656, 0.0448, 0.7597]], "relaxed_in": "r²SCAN+rVV10", "starting_structure": "a measured one from the Crystallography Open Database"}, "values": {"mean_charges_e": {"C": 1.05, "H": 0.32, "O": -1.25, "N": -1.18}, "charges_of_unlike_sites_e": {"C1": 0.46, "C2": 1.75, "C3": 0.28, "C4": 1.72, "H1": 0.03, "H2": 0.05, "H3": 0.03, "H4": 0.12, "H5": 0.63, "H6": 0.51, "H7": 0.52, "H8": 0.66, "H9": 0.52, "H10": 0.13, "O1": -1.27, "O2": -1.2, "O3": -1.25, "O4": -1.26, "O5": -1.26}, "mean_basin_volumes_Å3": {"C": 6.9, "H": 4.2, "O": 16.5, "N": 12.3}}, "ground_state": {"method": "r²SCAN+rVV10", "program": "our DFT code", "energy_above_hull_meV_per_atom": 130, "magnetic_order": "none"}, "notes_on_the_results": {"notes": ["The remaining notes are on the crystal's structure and ground state.", "Its volume ends 7% smaller than in the measured structure from which it began. The calculation leaves out thermal and zero-point expansion."]}, "run_times": {"this_property": ["Our DFT code, r²SCAN+rVV10 single point with Bader charges (80 atoms, 72 k-points): 47 s on 16 vCPUs (Intel Xeon)."]}}